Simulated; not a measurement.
{"formula": "RbOH", "space_group": "P2_1/m", "property": "spin–orbit splittings at the band edges", "method": {"name": "r²SCAN with spin–orbit coupling", "program": "dft", "known_error": "In our tests on 11 semiconductors with no atom heavier than tellurium, r²SCAN's split-off energies were typically 5% under the measured ones (in Carrier and Wei, arXiv:cond-mat/0403409), while its gaps are usually too narrow, and its spin splittings have had only one test against measurement (Sakano et al., arXiv:1205.3005)."}, "notes": ["The bands, and so the gap, were made self-consistent with spin–orbit coupling, with no atom moved.", "The crystal has an inversion, which with time reversal keeps every level twofold, so no band's spins are split.", "Coordinates of k are in the reciprocal axes of the conventional cell.", "The remaining notes are on the crystal's structure and ground state.", "A real form can lie above another if it is made at high pressure or temperature. DFT can also misrank two forms, as r²SCAN puts rutile above anatase, and hcp Co above bcc.", "The gap in r²SCAN is typically 20 to 30% too narrow, by our tests."], "caution": "The crystal's structure or ground state is in some doubt; see the notes after the results.", "values": {"r²SCAN_gap_without_the_coupling_eV": 3.91, "r²SCAN_gap_with_the_coupling_eV": 3.91, "valence_top_at": "zone-boundary point k = (0, 0, 0.5)", "conduction_bottom_at": "Γ", "valence_spin_splitting_meV": 0, "valence_spin_splitting_coefficient_α_eV_Å": 0, "conduction_spin_splitting_meV": 0, "conduction_spin_splitting_coefficient_α_eV_Å": 0}, "structure": {"cell": {"a": 4.157, "b": 4.181, "c": 5.968, "beta": 103.64}, "sites": [["Rb", "2e", 0.1746, 0.25, 0.2877], ["O", "2e", 0.323, 0.25, 0.7678], ["H", "2e", 0.4761, 0.25, 0.9165]], "relaxed_in": "r²SCAN", "starting_structure": "a calculated one from the Materials Project"}, "ground_state": {"method": "r²SCAN", "program": "dft", "energy_above_hull_meV_per_atom": 16, "magnetic_order": "none"}, "notes_on_the_results": {"notes": ["Without the coupling, neither edge is a threefold level that lies clear of the other bands, so no split-off energy is given.", "The remaining notes are on the crystal's structure and ground state.", "The crystal lies 16 meV per atom above another structure of this formula, one from the Materials Project in space group Cmc2_1."]}, "run_times": {"this_property": ["r²SCAN+SOC single point with band energies (6 atoms, 90 k-points, with a search for the band edges over many further k-points): 6 s on 16 vCPUs (AMD EPYC)."]}}